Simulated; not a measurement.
{"formula": "Ti2Ir", "space_group": "I4/mmm", "property": "surface energy and work function", "of": {"face": "(1 0 1)", "termination": "Ti, with Ir at 0.99 Å beneath it as cut"}, "method": {"name": "r²SCAN on a slab", "program": "dft", "known_error": "In our r²SCAN tests, work functions were 0.2 eV too low on average and up to 0.7 (37 faces of 16 crystals), and five elements' mean surface energies within 21% of measurement; compounds' are untested."}, "notes": ["The surface stress is rough: in our test on one face of a metal, it went from 0.8 to 1.9 N/m with the mesh and the thickness.", "The cut breaks 31.9 Ti–Ti (2.76 to 3.16 Å), 25.6 Ti–Ir (2.68 Å) and 6.4 Ir–Ir (3.06 Å) bonds per nm², for the two new faces together.", "The slab is bare and stoichiometric. A learned potential (PET-OMat) chose its cut and starting positions, from which r²SCAN relaxed it. A reconstruction may have been missed, and no other thickness was tried.", "The values leave out spin–orbit coupling."], "caution": "The crystal's structure or ground state is in some doubt; see the notes after the results.", "values": {"surface_energy_J_per_m2": 2.56, "work_function_eV": 3.27, "tensile_surface_stress_averaged_over_directions_N_per_m": 3.4, "outer_atoms_move_out_from_slab_middle_A": {"Ti": -0.05}}, "structure": {"cell": {"a": 3.061, "c": 9.756}, "sites": [["Ti", "4e", 0, 0, 0.3378], ["Ir", "2a", 0, 0, 0]], "relaxed_in": "r²SCAN", "starting_structure": "a calculated one, made by putting other elements into a structure from the Materials Project or the Crystallography Open Database and relaxing it with the learned potential PET-OMat", "slab": {"atoms": 15, "thickness_A": 14.6, "surface_cell": {"a": 3.06, "b": 5.34, "gamma": 106.7}}}, "ground_state": {"method": "r²SCAN", "program": "dft", "energy_above_hull_meV_per_atom": 0, "magnetic_order": "none"}, "notes_on_the_results": {"notes": ["The remaining notes are on the crystal's structure and ground state.", "Learned potentials relaxed some other structures of this formula and put them higher, and DFT didn't calculate them, so one may still be lower."]}, "run_times": {"this_property": ["The learned potential PET-OMat, first guess at the structure, which DFT may not use (3 atoms): 11 s on 4 vCPUs (Intel Xeon).", "The learned potential PET-OMat, screening and relaxations of candidate slabs, 3 runs (at most 112 atoms): from 16 s (1 face) to 84 s (13 faces) on 16 vCPUs, summing to 2.0 min.", "r²SCAN relaxation in a fixed cell, 2 runs (cell with vacuum): 21 s (21 atoms, 81 k-points, 4 steps) and 42 s (15 atoms, 84 k-points, 5 steps) on 16 vCPUs (AMD EPYC).", "r²SCAN relaxation in a fixed cell, 2 runs (cell with vacuum): 29 s (9 atoms, 144 k-points, 6 steps) and 66 s (18 atoms, 81 k-points, 4 steps) on 4 vCPUs (Intel Xeon 6975P-C).", "r²SCAN single point, 2 runs (cell with vacuum): 20 s (15 atoms, 198 k-points) and 42 s (21 atoms, 169 k-points) on 16 vCPUs.", "r²SCAN single point, 6 runs: from 16 s (3 atoms, 4,536 k-points) to 78 s (18 atoms, 169 k-points, cell with vacuum) on 4 vCPUs, summing to 4.3 min.", "Together these used 90 vCPU-minutes.", "These runs were for 4 cuts of its faces together."]}}